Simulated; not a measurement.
{"formula": "Sb4Te3", "space_group": "R-3m", "property": "shifts of the vibrations at Γ with pressure", "method": {"name": "harmonic modes at Γ, from force constants by displacements in r²SCAN+rVV10, in cells with 2% less and more volume, with the shape and atoms relaxed", "program": "The DFT code, with our own scripts for the modes and their slopes", "known_error": "In our only test on a metal, Sb, the slope was nearly twice the measured one, while in 14 insulators without moments, half of 62 measured slopes, all under 10 cm⁻¹ per GPa, were met within 0.4."}, "notes": ["A Grüneisen parameter is −d ln ν/d ln V, and a slope is that times the frequency over the bulk modulus, both at zero pressure and 0 K.", "Under 50 cm⁻¹ neither a Grüneisen parameter nor a slope counts as a value, since a small error in the forces can change them much.", "In our tests, two codes' Grüneisen parameters differed by up to 0.15 for lines above 170 cm⁻¹, and mostly by up to 0.4 for those from 90 to 150, and none under 90 was compared. For a line near 90 cm⁻¹ that pressure softens fast, they were −5.9 and −4.4.", "The k-points can move a metal's low modes far: in our tests a denser mesh raised one by half in one metal, and made a large imaginary one real in another.", "The values leave out spin–orbit coupling.", "The remaining notes are on the crystal's structure and ground state.", "The ground state's two gaps alone don't show whether spin–orbit coupling has inverted the bands."], "caution": "Some of these results are doubtful; see the notes after them.", "values": {"highest_mode_slope_cm-1_per_GPa": -0.9, "highest_mode_gruneisen_parameter": -0.16, "least_gruneisen_parameter_of_modes_from_50_cm-1": -0.3, "modes": [{"frequency_cm-1": 29, "symmetry": "Eu", "allowed_in": "infrared", "gruneisen_parameter": null, "slope_cm-1_per_GPa": null, "kinetic_energy_and_motion": "Sb 94%"}, {"frequency_cm-1": 39, "symmetry": "A2u", "allowed_in": "infrared", "gruneisen_parameter": null, "slope_cm-1_per_GPa": null, "kinetic_energy_and_motion": "Sb 83%, Te 17%"}, {"frequency_cm-1": 46, "symmetry": "Eg", "allowed_in": "Raman", "gruneisen_parameter": null, "slope_cm-1_per_GPa": null, "kinetic_energy_and_motion": "Sb 55%, Te 45%"}, {"frequency_cm-1": 65, "symmetry": "A1g", "allowed_in": "Raman", "gruneisen_parameter": 1.2, "slope_cm-1_per_GPa": 2.4, "kinetic_energy_and_motion": "Te 65%, Sb 35%"}, {"frequency_cm-1": 85, "symmetry": "Eu", "allowed_in": "infrared", "gruneisen_parameter": 2.2, "slope_cm-1_per_GPa": 5.8, "kinetic_energy_and_motion": "Te 54%, Sb 46%; stretches Sb–Te"}, {"frequency_cm-1": 101, "symmetry": "Eu", "allowed_in": "infrared", "gruneisen_parameter": 0.5, "slope_cm-1_per_GPa": 1.7, "kinetic_energy_and_motion": "Te 96%"}, {"frequency_cm-1": 104, "symmetry": "Eg", "allowed_in": "Raman", "gruneisen_parameter": -0.3, "slope_cm-1_per_GPa": -0.8, "kinetic_energy_and_motion": "Te 55%, Sb 45%; stretches Sb–Te"}, {"frequency_cm-1": 112, "symmetry": "A2u", "allowed_in": "infrared", "gruneisen_parameter": 0.6, "slope_cm-1_per_GPa": 2.0, "kinetic_energy_and_motion": "Te 98%; stretches Sb–Te"}, {"frequency_cm-1": 149, "symmetry": "A2u", "allowed_in": "infrared", "gruneisen_parameter": -0.1, "slope_cm-1_per_GPa": -0.2, "kinetic_energy_and_motion": "Sb 59%, Te 41%; stretches Sb–Te"}, {"frequency_cm-1": 151, "symmetry": "Eg", "allowed_in": "Raman", "gruneisen_parameter": 0.0, "slope_cm-1_per_GPa": 0.2, "kinetic_energy_and_motion": "Sb 100%; stretches Sb–Sb"}, {"frequency_cm-1": 165, "symmetry": "A1g", "allowed_in": "Raman", "gruneisen_parameter": -0.1, "slope_cm-1_per_GPa": -0.5, "kinetic_energy_and_motion": "Sb 67%, Te 33%; stretches Sb–Te"}, {"frequency_cm-1": 178, "symmetry": "A1g", "allowed_in": "Raman", "gruneisen_parameter": -0.16, "slope_cm-1_per_GPa": -0.9, "kinetic_energy_and_motion": "Sb 98%; stretches Sb–Sb and Sb–Te"}], "bulk_modulus_GPa": 32, "percent_change_of_axes_for_1_percent_of_volume": {"a": 0.13, "c": 0.74}}, "structure": {"cell": {"a": 4.304, "c": 42.137}, "sites": [["Sb", "6c", 0, 0, 0.1485], ["Sb", "6c", 0, 0, 0.2868], ["Te", "3a", 0, 0, 0], ["Te", "6c", 0, 0, 0.4201]], "relaxed_in": "r²SCAN+rVV10", "starting_structure": "a calculated one from the Materials Cloud three-dimensional crystals database, as copied in the data set Massive Atomic Diversity"}, "ground_state": {"method": "r²SCAN+rVV10", "program": "dft", "energy_above_hull_meV_per_atom": 6, "magnetic_order": "none"}, "notes_on_the_results": {"notes": ["If it's really a metal, free electrons largely hide the infrared lines.", "A separate calculation of its harmonic spectrum, by frozen waves, found no imaginary mode at its own wavevectors.", "The remaining notes are on the crystal's structure and ground state.", "The ground state's bands, in r²SCAN+rVV10, touch or overlap only slightly, and that functional can close a real gap."]}, "run_times": {"this_property": ["r²SCAN+rVV10 relaxation in a fixed cell, 7 runs (7 atoms, 196 k-points): from 6 s (1 step) to 13 s (4 steps) on 16 vCPUs (AMD EPYC), summing to 64 s.", "r²SCAN+rVV10 finite-difference Γ-point phonons with their ground state, 3 runs (7 atoms, 432 k-points): 2.8 to 3.8 min each on 16 vCPUs (AMD EPYC), summing to 10 min.", "Together these used 3.0 vCPU-hours."]}}